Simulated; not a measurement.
{"formula": "La2Pd3AuGa4", "space_group": "P-4m2", "property": "orbital make-up of the electronic states", "method": {"name": "r²SCAN, with Löwdin's projections of the states", "program": "our DFT code", "known_error": "In our tests on 61 crystals, our DFT code and VASP agreed within 0.05 eV on a centre and 1 point on a share nine times in ten, but another choice of orbitals often changes a share by 10 to 60% of itself, and typically moves a centre by 0.1 eV, or by 0.3 for an early metal's d and 0.7 for a metal's p."}, "notes": ["Our DFT code projects the states on free atoms' orbitals, made orthogonal by Löwdin's method, and our own script averages over energy, so counts and shares are approximate.", "A shell's centre is the mean energy of the middle 80% of its filled states, over all its element's atoms, and its marks are the means around their 10% and 90% points. Its count includes its share of the bonds, so a formally empty shell has one too.", "Energies are from the Fermi level, and states are counted down to −12 eV, or −17 for La 5d, Ga 4s and Ga 4p. A shell may have gaps between its marks, so its centre is a mean and needn't be a level. Weight in a distant band can pull a mark far out, and the centre too.", "Densities of states are of both spins, and are converged to about 5%, except beside narrow peaks and in dips. Those at the Fermi level are averaged over about 0.1 eV, so beside a steep edge they take in its tail.", "The rest of the states lies in shells that aren't named, such as most elements' outer s, or in no orbital, as between the atoms. Most metals' empty p shells aren't projected on, so their neighbours' counts and shares take in part of that weight.", "The d shell of La is wide enough to take in part of the neighbours' states, so its weight in the filled states and at the Fermi level can be too high.", "The f shell of La is empty in the free atom, so its count is mixed in from other states, and its weight in the filled states and at the Fermi level depends much on the projection.", "These states are calculated without spin–orbit coupling, which would split Au 5d."], "values": {"filled_shells": {"La 5d": {"electrons_per_atom": 2.0, "centre_eV": -2.41, "lower_mark_eV": -6.8, "upper_mark_eV": -0.2}, "La 4f": {"electrons_per_atom": 0.2, "centre_eV": -1.8, "lower_mark_eV": -5.0, "upper_mark_eV": -0.2}, "Pd 4d": {"electrons_per_atom": 9.2, "centre_eV": -3.38, "lower_mark_eV": -4.7, "upper_mark_eV": -2.1}, "Au 5d": {"electrons_per_atom": 9.5, "centre_eV": -5.14, "lower_mark_eV": -6.2, "upper_mark_eV": -3.6}, "Ga 4s": {"electrons_per_atom": 1.2, "centre_eV": -6.51, "lower_mark_eV": -8.4, "upper_mark_eV": -1.6}, "Ga 4p": {"electrons_per_atom": 2.1, "centre_eV": -2.68, "lower_mark_eV": -6.1, "upper_mark_eV": -0.3}}, "states_at_the_fermi_level_per_eV_per_atom": 0.63, "mean_states_per_eV_per_atom_in_ranges_from_the_fermi_level": {"−1.5 to 0 eV": 0.52, "−0.3 to 0 eV": 0.63, "0 to 0.3 eV": 0.59, "0 to 1.5 eV": 0.47}, "shares_at_the_fermi_level_percent": {"Ga 4p": 42, "La 5d": 32, "Pd 4d": 11, "Ga 4s": 3, "La 4f": 3, "Au 5d": 2, "the rest": 7}, "states_at_the_fermi_level_per_eV_per_atom_of_its_element": {"La 5d": 0.99, "La 4f": 0.096, "Pd 4d": 0.24, "Au 5d": 0.13, "Ga 4s": 0.05, "Ga 4p": 0.66}}, "structure": {"cell": {"a": 4.433, "c": 10.143}, "sites": [["La", "2g", 0, 0.5, 0.2529], ["Pd", "1a", 0, 0, 0], ["Pd", "2g", 0, 0.5, 0.6252], ["Au", "1b", 0.5, 0.5, 0], ["Ga", "1c", 0.5, 0.5, 0.5], ["Ga", "1d", 0, 0, 0.5], ["Ga", "2g", 0, 0.5, 0.87]], "relaxed_in": "r²SCAN", "starting_structure": "a calculated one from the Alexandria database"}, "ground_state": {"method": "r²SCAN", "program": "our DFT code", "energy_above_hull_meV_per_atom": 10, "magnetic_order": "none"}, "notes_on_the_results": {"notes": ["Within 1.5 eV of the Fermi level the density of states, per eV and atom and averaged over about 0.1 eV, is highest (0.64) at −0.30 eV. Within 1.5 eV of the Fermi level it is lowest (0.31) at −1.45 eV."]}, "run_times": {"this_property": ["Our DFT code, r²SCAN single point with density of states (10 atoms, 256 k-points, 1,575-point k-mesh for the density of states): 36 s on 16 vCPUs (AMD EPYC)."]}}